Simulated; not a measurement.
{"formula": "Sr2Cu4SbAs3", "space_group": "P-4m2", "property": "orbital make-up of the electronic states", "method": {"name": "r²SCAN, with Löwdin's projections of the states", "program": "our DFT code", "known_error": "In our tests on 61 crystals, our DFT code and VASP agreed within 0.05 eV on a centre and 1 point on a share nine times in ten, but another choice of orbitals often changes a share by 10 to 60% of itself, and typically moves a centre by 0.1 eV, or by 0.3 for an early metal's d and 0.7 for a metal's p."}, "notes": ["Our DFT code projects the states on free atoms' orbitals, made orthogonal by Löwdin's method, and our own script averages over energy, so counts and shares are approximate.", "A shell's centre is the mean energy of the middle 80% of its filled states, over all its element's atoms, and its marks are the means around their 10% and 90% points. Its count includes its share of the bonds, so a formally empty shell has one too.", "Energies are from the Fermi level, and states are counted down to −12 eV, or −17 for Sb 5s, Sb 5p, As 4s and As 4p. A shell may have gaps between its marks, so its centre is a mean and needn't be a level. Weight in a distant band can pull a mark far out, and the centre too.", "Densities of states are of both spins, and are converged to about 5%, except beside narrow peaks and in dips. Those at the Fermi level are averaged over about 0.1 eV, so beside a steep edge they take in its tail.", "The rest of the states lies in shells that aren't named, such as most elements' outer s, or in no orbital, as between the atoms. Most metals' empty p shells aren't projected on, so their neighbours' counts and shares take in part of that weight.", "The empty d shell of Sr is projected on for the shares, and not for the counts.", "The d shell of Sr is wide enough to take in part of the neighbours' states, so its weight at the Fermi level can be too high.", "These states are calculated without spin–orbit coupling, which would split Sb 5p."], "structure": {"cell": {"a": 4.344, "c": 10.347}, "sites": [["Sr", "2g", 0, 0.5, 0.2331], ["Cu", "1a", 0, 0, 0], ["Cu", "1b", 0.5, 0.5, 0], ["Cu", "2g", 0, 0.5, 0.6402], ["Sb", "1c", 0.5, 0.5, 0.5], ["As", "1d", 0, 0, 0.5], ["As", "2g", 0, 0.5, 0.873]], "relaxed_in": "r²SCAN", "starting_structure": "a calculated one from the Alexandria database"}, "values": {"filled_shells": {"Cu 3d": {"electrons_per_atom": 9.8, "centre_eV": -3.08, "lower_mark_eV": -4.2, "upper_mark_eV": -1.9}, "Sb 5s": {"electrons_per_atom": 1.8, "centre_eV": -9.6, "lower_mark_eV": -12.3, "upper_mark_eV": -3.0}, "Sb 5p": {"electrons_per_atom": 3.8, "centre_eV": -3.67, "lower_mark_eV": null, "upper_mark_eV": -0.8}, "As 4s": {"electrons_per_atom": 1.8, "centre_eV": -11.15, "lower_mark_eV": -12.4, "upper_mark_eV": -5.6}, "As 4p": {"electrons_per_atom": 4.3, "centre_eV": -3.3, "lower_mark_eV": -5.6, "upper_mark_eV": -0.7}}, "states_at_the_fermi_level_per_eV_per_atom": 0.29, "mean_states_per_eV_per_atom_in_ranges_from_the_fermi_level": {"−1.5 to 0 eV": 0.48, "−0.3 to 0 eV": 0.35, "0 to 0.3 eV": 0.23, "0 to 1.5 eV": 0.14}, "shares_at_the_fermi_level_percent": {"As 4p": 44, "Cu 3d": 23, "Sb 5p": 14, "Sr 4d": 10, "As 4s": 2, "Sb 5s": 2, "the rest": 5}, "states_at_the_fermi_level_per_eV_per_atom_of_its_element": {"Sr 4d": 0.15, "Cu 3d": 0.16, "Sb 5s": 0.047, "Sb 5p": 0.41, "As 4s": 0.024, "As 4p": 0.42}}, "ground_state": {"method": "r²SCAN", "program": "our DFT code", "energy_above_hull_meV_per_atom": 17, "magnetic_order": "none"}, "notes_on_the_results": {"notes": ["Part of Sb 5p lies far down, among the s bands, which pull its lower mark down to −7.2 eV, so that isn't given as a value.", "Within 1.5 eV of the Fermi level the density of states, per eV and atom and averaged over about 0.1 eV, is highest (0.65) at −1.40 eV. Within 1.5 eV of the Fermi level it is lowest (0.089) at +0.75 eV."]}, "run_times": {"this_property": ["Our DFT code, r²SCAN single point with density of states, 2 runs (10 atoms, 256 k-points, 1,575-point k-mesh for the density of states): 34 to 36 s each on 16 vCPUs (AMD EPYC).", "Of these, the runs added for the analysis of the shells (methods run: r²SCAN) used 9.6 vCPU-minutes.", "Of these, the runs added for the analysis of the Fermi level (methods run: r²SCAN) used 9.1 vCPU-minutes.", "A calculation may also rest on runs that weren't added for it."]}}